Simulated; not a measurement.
{"formula": "RbLi3Np2S6", "space_group": "C2/m", "property": "effective masses", "method": {"name": "r²SCAN+rVV10 without spin–orbit coupling or phonons, as the bare bands' conductivity masses, averaged over each edge's carriers at 300 K", "program": "The DFT code and BoltzTraP2 26.3.1", "known_error": "We have no test on magnets or on bands as narrow as its electrons', whose masses depend strongly on the functional, and whose real carriers often hop as small polarons."}, "notes": ["A carrier's mass is the harmonic mean over directions.", "The distance to the next band is the least at one k-point, among the states within 0.1 eV of the edge.", "The moments are held in their order, which a real crystal may have lost at 300 K. Another order, even of nearly the same energy, can halve or double a heavy mass.", "Values are capped at 50 mₑ. A heavier mass is only rough, and the interpolation's noise can make it far too light.", "In reality an actinide's 5f bands are much changed by spin–orbit coupling and by correlation, which are left out, so the figures for any edge that is made of them are only a rough guide.", "The remaining notes are on the crystal's structure and ground state.", "A partly filled 5f shell has several states in r²SCAN, and a calculation can end in one that is up to 0.1 eV per atom above the lowest, with another gap and another ranking of the magnetic orders.", "The ground state's moments on neptunium are the spins alone, without the orbital moments that spin–orbit coupling brings. The real moments on neptunium, and their order, may be quite different, or they may vanish.", "r²SCAN puts the filled 5f levels of neptunium too high and the empty ones too low, so the real gap may be much wider than r²SCAN's.", "With spin–orbit coupling a gap in r²SCAN+rVV10 is usually too narrow, so it needn't be nearer the real one than the gap without.", "r²SCAN+rVV10 can choose the wrong magnetic order, or give one to a crystal that really has none."], "caution": "Some of these results are doubtful; see the notes after them.", "values": {"electron_mass_mₑ": 11, "electron_masses_by_direction_mₑ": {"along b": 4.8, "along a": 16, "normal to the ab plane": "over 50"}, "electron_density_of_states_mass_mₑ": 14, "effective_density_of_conduction_states_at_300_K_per_cm3": 1.4e+21, "distance_to_the_next_conduction_band_of_its_spin_eV": 0.0, "hole_mass_mₑ": 2.0, "hole_masses_by_direction_mₑ": {"along b": 0.81, "along a": 4.2, "normal to the ab plane": "over 50"}, "hole_density_of_states_mass_mₑ": 2.6, "effective_density_of_valence_states_at_300_K_per_cm3": 1e+20, "distance_to_the_next_valence_band_of_its_spin_eV": 0.03}, "structure": {"cell": {"a": 15.833, "b": 4.015, "c": 9.265, "beta": 97.93}, "sites": [["Rb", "2a", 0, 0, 0], ["Li", "2c", 0, 0, 0.5], ["Li", "4i", 0.3525, 0, 0.2794], ["Np", "4i", 0.3327, 0, 0.6616], ["S", "4i", 0.1618, 0, 0.5489], ["S", "4i", 0.201, 0, 0.1667], ["S", "4i", 0.4951, 0, 0.7118]], "relaxed_in": "r²SCAN+rVV10", "starting_structure": "a calculated one from the Alexandria database"}, "ground_state": {"method": "r²SCAN+rVV10", "program": "dft", "energy_above_hull_meV_per_atom": 93, "magnetic_order": "antiferromagnetic"}, "notes_on_the_results": {"notes": ["Electrons: 4.82 mₑ along b, 16.5 along a and 400 normal to the ab plane, with a harmonic mean of 11.1. Their density-of-states mass, with all bands and valleys, is 14.3 mₑ. At the edge's own wavevector, the next band of its spin lies 0.01 eV higher. Among the states within 0.1 eV of the edge, that vertical distance falls to zero.", "Holes: 0.81 mₑ along b, 4.19 along a and 840 normal to the ab plane, with a harmonic mean of 2.04. Their density-of-states mass, with all bands and valleys, is 2.57 mₑ. At the edge's own wavevector, the next band of its spin lies 0.05 eV lower. Among the states within 0.1 eV of the edge, that vertical distance falls to about 0.03 eV.", "The gap of these bands, 0.91 eV, is well under HSE06's, 2.07, so their edges may be other states than the real ones, or have other shapes.", "The magnetic cell is twice as large as the crystal's primitive cell. That folds the bands, so the next band can be the same one, brought from another wavevector."]}, "run_times": {"this_property": ["r²SCAN+rVV10 single point with band energies, 5 runs (24 atoms, 80 k-points, spin-polarised): from 4.7 min to 19 min (both of those: bands at 320 k-points) on 16 vCPUs (Intel Xeon), summing to 54 min.", "BoltzTraP2, band interpolation and Boltzmann transport (24 atoms, 22 bands, 233 irreducible k-points): 6 s on 4 vCPUs (AMD EPYC).", "Together these used 15 vCPU-hours."]}}